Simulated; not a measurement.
{"formula": "SrLaAu2", "space_group": "P4/mmm", "property": "electric field gradients and quadrupole couplings", "method": {"name": "r²SCAN", "program": "dft", "known_error": "These runs use's own PAW data, which differ from the ground state's."}, "notes": ["The gradients are for atoms at rest. Vzz is the tensor's principal value of largest size. A coupling is the size of eQVzz/h, for the isotope's tabulated quadrupole moment Q (Stone, IAEA, INDC(NDS)-0833, 2021).", "Spin–orbit coupling is left out, which can move the gradients at and beside Au. In our tests it moved some heavy elements' by next to nothing, and Bi's in Bi₂Se₃ by over half."], "caution": "Some of these results are doubtful; see the notes after them.", "values": {"sites": {"Sr": {"Vzz_1e21_V_per_m2": 1.05, "asymmetry": 0.0, "isotope": "87Sr", "quadrupole_coupling_size_MHz": 7.74, "highest_NQR_line_MHz": 1.29}, "La": {"Vzz_1e21_V_per_m2": null}, "Au": {"Vzz_1e21_V_per_m2": -5.47, "asymmetry": 0.35, "Vzz_axis": "at right angles to c", "isotope": "197Au", "quadrupole_coupling_size_MHz": 72.4, "highest_NQR_line_MHz": 36.9}}}, "structure": {"cell": {"a": 5.374, "c": 3.732}, "sites": [["Sr", "1a", 0, 0, 0], ["La", "1c", 0.5, 0.5, 0], ["Au", "2e", 0, 0.5, 0.5]], "relaxed_in": "r²SCAN", "starting_structure": "a calculated one from the Alexandria database"}, "ground_state": {"method": "r²SCAN", "program": "dft", "energy_above_hull_meV_per_atom": 56, "magnetic_order": "none"}, "notes_on_the_results": {"notes": ["In 10²¹ V/m², Vzz comes out as +0.12 (asymmetry 0.00) at La. That isn't given as a value, since it changes much with the k-points.", "By Löwdin's projections in the DFT code, Au's d orbitals hold 9.65 electrons, and dxy + dx²−y² − (dxz + dyz)/2 − dz² is +0.03, with z along the axis of Vzz. These counts move charge from anions to cations, so they compare only between sites with like neighbours, and to about 0.03 electron. A positive imbalance makes Vzz more positive, but uneven p orbitals, which aren't counted, often outweigh it.", "The gradient at Au is less sure than the known error says. Those of linear gold(I) were 11 to 38% too small, and those of square-planar gold(III) up to 1.9 mm/s off, most of all where the measured one is near zero.", "At Sr, a coarser mesh of k-points may change the gradient by up to a quarter, or by 0.04 × 10²¹ V/m² where it is small.", "The remaining notes are on the crystal's structure and ground state.", "Another structure of this formula, one from Alexandria in space group Amm2, lies 32 meV per atom below the crystal."]}, "run_times": {"this_property": ["r²SCAN single point with electric field gradients (4 atoms, 9,450 k-points): 3.9 min on 4 vCPUs (Intel Xeon).", "r²SCAN single point with electric field gradients on a coarser k-mesh as a check (4 atoms, 3,630 k-points): 55 s on 4 vCPUs (Intel Xeon).", "r²SCAN single point (4 atoms, 1,944 k-points): 32 s on 4 vCPUs (Intel Xeon).", "Together these used 21 vCPU-minutes."]}}